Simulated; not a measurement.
{"material": "amorphous Ge₃₄Te₃₉Se₂₇", "family": "selector and phase-change alloys", "design": {"base": "Ge", "second": "Te", "second_percent": 39, "third": "Se", "third_percent": 27, "fourth": null, "fourth_percent": 0}, "nominal_atomic_percent": {"Ge": 34.0, "Se": 27.0, "Te": 39.0}, "method": "One cell of this glass, which learned potentials quenched from the melt and DFT then relaxed. One cell's values scatter about the glass's. The melts were cooled under a load, which was chosen to bring six trial glasses near their measured densities. So fast a quench leaves more disorder than a real glass has, and the composition may really crystallise or unmix. VASP then calculated the cells in r²SCAN+rVV10 at one k-point, without spin. A cell counts as relaxed if no force is over 0.15 eV/Å. A learned potential proposes how the ions follow a strain or a field, and directions in which it slides are pinned. That can leave one cell's modulus a fifth too high. The moduli are Voigt's averages, an upper bound. Neighbours are counted within 0.4 Å of the sum of their covalent radii but not across four-membered rings, and their means are over the atoms. The mean bond length averages each kind of bond's median. The formation energy is from the elements' crystals and molecules, whose runs had their own cutoff and k-meshes, with no correction. The electrons' responses are plain r²SCAN's. The spectrum is of independent electrons on a finer mesh, with the empty bands raised by HSE06's shift. Tauc's line is fitted where α is 100,000 to 400,000 per cm. The index is at 1550 nm, from that spectrum alone. The index leaves out the defects' absorption, below the Tauc gap or under 0.25 eV in r²SCAN. A nearly gapless cell's index can be a fifth from the others'.", "check_against_measurements": {"summary": "Against measurements on chalcogenide films and glasses, this method's mean error, and its root-mean-square error in a change, were: density 3% low and 4% (32 cases, and 1 with no value); Young's modulus 14% low and 20% (32 cases); index 7% high and 11% (18 cases); dielectric constant κ 4% high and 24% (8 cases, and 2 with no value); Tauc gap 22% low and 29% (27 cases). Over amorphous materials of all sorts, they were 1% high and 2% for 50 bond lengths, and 1% high and 13% for 53 coordination numbers. Between like materials the Tauc gap did no better than predicting no change. There were too few cases to judge dielectric constant κ. No formation energy or thermal conductivity was compared.", "properties": {"density": {"bar": "met", "least_change_taken_as_resolved": "10%"}, "Young's modulus": {"bar": "missed, with an error in a change of 20%, against a bar of 13% and 44% for predicting no change", "least_change_taken_as_resolved": "22%"}, "refractive index": {"bar": "missed, with an error in a change of 11%, against a bar of 3.5% and 22% for predicting no change", "least_change_taken_as_resolved": "13%"}, "mean bond length": {"bar": "missed, with an error in a change of 2.7% among films, against a bar of 2% and 22% for predicting no change", "least_change_taken_as_resolved": "4%"}, "mean coordination number": {"bar": "missed, with an error in a change of 13% (15% among films), against a bar of 10% and 69% for predicting no change", "least_change_taken_as_resolved": "17%"}}, "failed": {"Tauc gap, between like materials": "an error in a change of 29%, against a bar of 9% and 24% for predicting no change"}}, "atoms_in_the_cell": {"Ge": 34, "Se": 27, "Te": 39}, "density_g_per_cm3": 4.943, "youngs_modulus_gpa": 19.461, "mean_coordination": 2.7, "mean_bond_length_angstrom": 2.54, "formation_energy_ev_per_atom": -0.048, "bulk_modulus_gpa": 15.906, "shear_modulus_gpa": 7.507, "failures": [], "structure_from_the_learned_potential": {"cubic_cell_side_angstrom": 14.688, "positions_angstrom": {"Ge": [[4.652, 1.314, 9.848], [9.368, 2.626, 6.488], [2.183, 6.225, 3.354], [14.354, 13.847, 5.125], [12.75, 4.583, 13.754], [10.774, 13.445, 11.663], [11.116, 1.581, 12.916], [2.948, 14.596, 10.978], [8.372, 5.189, 3.866], [8.681, 9.702, 11.997], [0.231, 12.52, 3.129], [4.671, 5.764, 11.588], [14.011, 4.178, 3.611], [1.39, 8.53, 9.804], [1.759, 5.267, 14.53], [10.304, 5.928, 7.946], [3.363, 7.873, 6.313], [2.259, 5.899, 12.151], [9.688, 7.132, 3.021], [12.983, 10.769, 5.902], [8.663, 9.695, 1.412], [11.239, 6.908, 11.43], [10.944, 0.719, 6.727], [3.138, 0.599, 1.277], [7.679, 7.368, 11.693], [4.005, 2.448, 13.521], [4.423, 13.336, 4.639], [10.605, 10.005, 8.421], [2.423, 0.249, 7.41], [11.589, 5.368, 5.869], [6.955, 1.491, 3.589], [9.318, 11.883, 13.143], [6.526, 12.892, 11.161], [5.102, 4.598, 4.91]], "Se": [[13.032, 6.819, 13.054], [5.281, 0.925, 0.036], [7.17, 1.884, 5.981], [3.798, 13.048, 6.919], [9.232, 3.853, 8.512], [9.317, 5.615, 11.895], [2.103, 8.226, 12.078], [14.443, 12.336, 6.919], [10.973, 9.277, 11.272], [3.694, 2.218, 7.887], [8.709, 9.162, 3.745], [7.136, 5.762, 5.721], [1.319, 7.105, 1.268], [1.791, 3.942, 3.729], [4.524, 6.404, 3.207], [12.211, 3.374, 11.818], [3.749, 4.141, 0.501], [7.355, 13.191, 13.378], [10.255, 3.751, 4.519], [1.338, 7.749, 4.986], [12.569, 14.387, 12.964], [1.209, 14.306, 9.378], [1.038, 1.032, 5.611], [0.016, 3.617, 0.102], [11.072, 4.5, 0.774], [9.54, 0.775, 11.361], [12.191, 6.099, 9.41]], "Te": [[7.076, 3.732, 2.173], [13.793, 10.986, 14.409], [12.107, 7.081, 3.982], [5.983, 6.79, 13.702], [9.754, 2.32, 0.308], [8.237, 14.329, 2.415], [7.697, 10.918, 9.916], [4.009, 12.278, 11.551], [6.171, 10.65, 6.625], [3.119, 9.656, 8.197], [2.764, 11.676, 3.25], [13.434, 1.697, 2.551], [3.874, 5.49, 7.157], [12.922, 8.766, 7.522], [0.779, 11.65, 12.297], [0.81, 6.329, 8.563], [10.373, 11.371, 5.774], [3.436, 12.641, 0.773], [11.965, 0.012, 4.292], [5.588, 3.222, 11.51], [6.798, 0.033, 9.292], [6.065, 6.85, 9.652], [9.585, 7.432, 0.46], [6.142, 10.379, 1.312], [12.649, 0.82, 8.65], [5.184, 8.826, 4.737], [0.966, 4.396, 10.519], [4.296, 1.13, 3.858], [13.525, 3.746, 6.313], [9.156, 13.567, 6.945], [5.471, 9.628, 13.481], [13.567, 10.338, 3.395], [8.818, 8.04, 7.814], [14.031, 13.512, 0.916], [12.015, 12.888, 9.421], [10.262, 11.718, 0.885], [14.257, 10.399, 10.096], [1.742, 1.343, 12.781], [6.827, 12.328, 4.34]]}}, "structure_relaxed_by_dft": {"cubic_cell_side_angstrom": 14.763, "positions_angstrom": {"Ge": [[4.64, 1.359, 9.874], [9.276, 2.608, 6.475], [2.184, 6.238, 3.324], [14.414, 13.942, 5.221], [12.834, 4.66, 13.688], [10.892, 13.5, 11.689], [11.115, 1.656, 12.847], [2.997, 14.667, 11.013], [8.388, 5.254, 3.851], [8.227, 9.791, 12.283], [0.188, 12.596, 3.241], [4.837, 5.728, 11.822], [14.12, 4.214, 3.73], [1.379, 8.49, 9.909], [1.775, 5.299, 14.585], [10.274, 5.921, 7.929], [3.359, 7.892, 6.316], [2.4, 5.854, 12.235], [9.74, 7.168, 2.956], [13.034, 10.844, 6.104], [8.698, 9.798, 1.352], [11.378, 6.966, 11.307], [10.902, 0.744, 6.781], [3.12, 0.524, 1.222], [7.769, 7.293, 11.957], [4.004, 2.465, 13.57], [4.509, 13.393, 4.67], [10.666, 9.945, 8.735], [2.468, 0.249, 7.41], [11.595, 5.341, 5.884], [6.943, 1.509, 3.585], [9.411, 11.919, 13.146], [6.56, 13.018, 11.308], [5.088, 4.622, 4.87]], "Se": [[13.162, 6.883, 12.939], [5.258, 0.89, 14.747], [7.062, 1.893, 5.969], [3.842, 13.096, 6.937], [9.145, 3.861, 8.493], [9.51, 5.64, 11.873], [2.216, 8.192, 12.137], [14.578, 12.414, 7.006], [10.945, 9.276, 11.174], [3.697, 2.258, 7.884], [8.827, 9.243, 3.682], [7.106, 5.833, 5.689], [1.307, 7.137, 1.255], [1.826, 3.941, 3.735], [4.51, 6.472, 3.168], [12.322, 3.388, 11.777], [3.71, 4.088, 0.541], [7.57, 13.396, 13.451], [10.239, 3.736, 4.531], [1.312, 7.675, 5.026], [12.512, 14.524, 13.166], [1.285, 14.333, 9.382], [1.007, 1.074, 5.668], [14.73, 3.729, 0.069], [11.175, 4.522, 0.679], [9.628, 0.754, 11.251], [12.254, 6.038, 9.303]], "Te": [[7.087, 3.755, 2.173], [13.685, 11.146, 14.478], [12.138, 7.072, 4.004], [6.335, 6.21, 13.881], [9.673, 2.537, 0.037], [8.179, 14.408, 2.412], [7.58, 10.973, 10.042], [4.085, 12.452, 11.992], [6.135, 10.712, 6.676], [2.881, 9.694, 8.143], [2.76, 11.729, 3.33], [13.325, 1.803, 2.69], [4.035, 5.57, 7.226], [12.991, 8.813, 7.69], [0.955, 11.53, 12.574], [0.87, 6.268, 8.694], [10.643, 11.796, 5.47], [3.425, 12.591, 0.802], [11.988, 14.733, 4.356], [5.668, 3.163, 11.592], [6.715, 14.693, 9.279], [6.102, 6.977, 9.914], [9.675, 7.556, 0.376], [6.244, 10.643, 1.146], [12.723, 0.887, 8.626], [5.14, 8.933, 4.743], [1.104, 4.307, 10.631], [4.275, 1.103, 3.791], [13.586, 3.793, 6.394], [9.363, 13.465, 7.249], [5.657, 9.894, 13.317], [13.593, 10.39, 3.585], [8.883, 8.1, 7.782], [14.043, 13.591, 1.028], [12.416, 13.074, 9.574], [10.349, 11.809, 0.829], [14.426, 10.443, 10.347], [1.747, 1.417, 12.769], [6.922, 12.425, 4.437]]}}, "run_times": ["melt and quench on a learned NEP in LAMMPS, and an anneal on PET-MAD-S 1.6, 6 runs (100 atoms): 1,105 to 1,145 s each on 4 vCPUs (AMD EPYC).", "r²SCAN+rVV10 relaxation in VASP, 6 runs (100 atoms): 768 to 1,789 s each on 16 vCPUs (AMD EPYC).", "r²SCAN response to a field in VASP, 3 runs (100 atoms): 3,252 to 7,181 s each on 16 vCPUs (AMD EPYC).", "r²SCAN+rVV10 force constants in VASP, 3 runs (100 atoms): 691 to 853 s each on 16 vCPUs (AMD EPYC).", "r²SCAN+rVV10 elastic constants in VASP, 6 runs (100 atoms): 1,139 to 1,804 s each on 16 vCPUs (AMD EPYC).", "HSE06 levels in VASP, 4 runs (100 atoms): 159 to 401 s each on 16 vCPUs (AMD EPYC).", "r²SCAN optical spectrum in VASP, 4 runs (100 atoms): 751 to 895 s each on 16 vCPUs (AMD EPYC).", "r²SCAN response to a field in VASP, with no result: 8,760 s on 16 vCPUs (AMD EPYC)."]}